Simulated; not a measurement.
{"formula": "Bi4Te3Se3", "space_group": "R3m", "property": "phonon spectrum", "method": {"name": "harmonic phonons by finite displacements in r²SCAN+rVV10", "program": "The DFT code for the forces and phonopy 4.13 for the interpolation, with our own scripts for the force constants and sums", "known_error": "In our tests of r²SCAN on insulators without moments, the highest optical frequency at Γ, without any longitudinal shift, was typically 1.3% from the measured one (91 crystals) and the entropy at 298 K 1.2% (62), with nine in ten within about 6 and 4%, but one soft polar mode was 30% too low."}, "notes": ["The force constants are from frozen waves at 4 distinct wavevectors, on a superlattice that is at least 8 Å across. One 10.5 Å across wasn't run, since it might have passed our limits on one calculation's memory, time or number of runs.", "The LO–TO splitting is from Born charges and ε∞ found by perturbation theory with r²SCAN.", "The optical frequencies at Γ are without the shift of the longitudinal modes.", "The sums over the modes are given whether or not the crystal survives to each temperature, and leave out anharmonicity and thermal expansion.", "An instability between the calculated wavevectors could be missed, as could a weak one to a uniform strain.", "The Debye temperature is that of a Debye spectrum with the same mean frequency, and can lie far from the usual one, which rests on the sound waves.", "The dispersion's lines are in the reciprocal axes of the conventional cell, and run from Γ up to the wave that doubles the primitive cell. A point with * is interpolated, which is least sure for the lowest branches, and can make a real mode imaginary. At ζ = 0 the longitudinal modes have their shift for that direction. On a superlattice under 10 Å across, a low mode with * can be off by half or more, as one was in our test of HfVGe.", "Wavevectors q are in the reciprocal axes of the conventional cell.", "The vibrations are calculated without spin–orbit coupling, which can shift them with such heavy atoms.", "The remaining notes are on the crystal's structure and ground state.", "The ground state's two gaps alone don't show whether spin–orbit coupling has inverted the bands.", "Without spin–orbit coupling, the gap in r²SCAN+rVV10 of a compound of Pb, Bi or Po can be far wider than the real one, as it is in PbTe and Bi₂Te₃.", "With spin–orbit coupling a gap in r²SCAN+rVV10 is usually too narrow, unless the bands are inverted, so it needn't be nearer the real one than the gap without."], "caution": "Some of these results are doubtful; see the notes after them.", "structure": {"cell": {"a": 4.264, "c": 60.932}, "sites": [["Bi", "3a", 0, 0, 0], ["Bi", "3a", 0, 0, 0.1012], ["Bi", "3a", 0, 0, 0.4961], ["Bi", "3a", 0, 0, 0.6054], ["Te", "3a", 0, 0, 0.1919], ["Te", "3a", 0, 0, 0.6957], ["Te", "3a", 0, 0, 0.9095], ["Se", "3a", 0, 0, 0.3024], ["Se", "3a", 0, 0, 0.4101], ["Se", "3a", 0, 0, 0.7985]], "relaxed_in": "r²SCAN+rVV10", "starting_structure": "a calculated one from the Materials Project"}, "values": {"has_imaginary_modes": false, "highest_frequency_cm-1": 167, "optical_frequencies_at_gamma_cm-1": [15, 15, 24, 36, 36, 38, 38, 58, 65, 74, 74, 86, 86, 111, 111, 115, 115, 120, 120, 134, 134, 137, 143, 149, 158, 163, 166], "highest_longitudinal_frequency_at_gamma_cm-1": 167, "frequencies_at_zone_boundary_cm-1": {"q = (0, 0, 3/2)": [11, 11, 11, 11, 16, 16, 36, 36, 37, 37, 60, 64, 77, 77, 83, 83, 112, 112, 114, 114, 120, 120, 134, 134, 140, 146, 158, 162, 163, 166], "q = (0, 1/2, 1)": [38, 41, 42, 43, 49, 50, 51, 53, 63, 63, 75, 78, 79, 87, 88, 92, 104, 109, 113, 115, 117, 118, 118, 126, 127, 133, 134, 140, 142, 153], "q = (1/2, 0, 1/2)": [38, 41, 42, 43, 50, 50, 51, 53, 63, 64, 74, 79, 80, 86, 88, 92, 105, 107, 114, 115, 116, 118, 118, 125, 127, 133, 134, 140, 142, 153]}, "dispersion_cm-1": {"(ζ, 0, 0)": {"ζ = 0": [0, 0, 0, 15, 15, 24, 36, 36, 38, 38, 58, 65, 74, 86, 86, 111, 111, 115, 115, 120, 120, 132, 134, 137, 143, 146, 149, 158, 163, 166], "ζ = 3/4*": [32, 37, 40, 41, 42, 42, 45, 49, 57, 58, 68, 73, 95, 99, 104, 107, 110, 111, 112, 119, 120, 122, 122, 129, 135, 139, 141, 145, 147, 157], "ζ = 3/2": [38, 41, 42, 43, 49, 50, 51, 53, 63, 63, 75, 78, 79, 87, 88, 92, 104, 109, 113, 115, 117, 118, 118, 126, 127, 133, 134, 140, 142, 153]}, "(ζ, ζ, 0)": {"ζ = 0": [0, 0, 0, 15, 15, 24, 36, 36, 38, 38, 58, 65, 74, 86, 86, 111, 111, 115, 115, 120, 120, 132, 134, 137, 143, 146, 149, 158, 163, 166], "ζ = 1/3*": [40, 41, 41, 49, 53, 54, 54, 54, 69, 71, 83, 86, 104, 104, 105, 106, 107, 107, 108, 109, 111, 112, 113, 117, 121, 123, 125, 128, 128, 139], "ζ = 1/2": [38, 41, 42, 43, 49, 50, 51, 53, 63, 63, 75, 78, 79, 87, 88, 92, 104, 109, 113, 115, 117, 118, 118, 126, 127, 133, 134, 140, 142, 153]}, "(0, 0, ζ)": {"ζ = 0": [0, 0, 0, 15, 15, 24, 36, 36, 38, 38, 58, 65, 74, 74, 86, 86, 111, 111, 115, 115, 120, 120, 134, 134, 140, 146, 158, 162, 163, 167], "ζ = 3/4*": [6, 6, 8, 14, 14, 22, 36, 36, 37, 37, 59, 65, 75, 75, 85, 85, 111, 111, 114, 114, 120, 120, 134, 134, 140, 146, 158, 162, 163, 166], "ζ = 3/2": [11, 11, 11, 11, 16, 16, 36, 36, 37, 37, 60, 64, 77, 77, 83, 83, 112, 112, 114, 114, 120, 120, 134, 134, 140, 146, 158, 162, 163, 166]}}, "density_of_states": {"bin_width_cm-1": 10, "percent_of_modes": [0, 0, 1, 6, 14, 7, 6, 4, 3, 6, 11, 15, 9, 9, 5, 3, 0]}, "mean_frequency_cm-1": 92, "mean_frequency_by_element_cm-1": {"Bi": 72, "Te": 98, "Se": 114}, "debye_temperature_of_the_mean_frequency_K": 177, "widest_gap_cm-1": 0, "zero_point_energy_meV_per_atom": 17.2, "vibrational_free_energy_meV_per_atom": {"50 K": 15, "100 K": 7, "200 K": -25, "298 K": -69, "600 K": -249, "1000 K": -548}, "vibrational_entropy_J_per_K_mol_atoms": {"50 K": 9.8, "100 K": 22.4, "200 K": 38.2, "298 K": 47.9, "600 K": 65.2, "1000 K": 77.9}, "isochoric_heat_capacity_J_per_K_mol_atoms": {"50 K": 14.4, "100 K": 21.2, "200 K": 23.9, "298 K": 24.5, "600 K": 24.8, "1000 K": 24.9}, "isochoric_specific_heat_at_298_K_J_per_g_K": 0.168, "mean_on_site_force_constant_N_per_m": {"Bi": 81, "Te": 80, "Se": 63}, "rms_displacement_along_one_axis_at_298_K_Å": {"Bi": 0.116, "Te": 0.11, "Se": 0.105}, "rms_displacement_along_one_axis_at_0_K_Å": {"Bi": 0.038, "Te": 0.041, "Se": 0.045}, "rms_displacement_by_axis_at_298_K_Å": {"Bi": {"c": 0.131, "perpendicular to c": 0.107}, "Te": {"c": 0.12, "perpendicular to c": 0.104}, "Se": {"c": 0.113, "perpendicular to c": 0.101}}}, "measured": ["Measured on Bi2Se1.5Te1.5 (alloy, rhombohedral tetradymite, mixed Se/Te outer layers, R-3m): highest zone-centre phonon 160.6 cm⁻¹ (Raman spectroscopy)."], "ground_state": {"method": "r²SCAN+rVV10", "program": "dft", "energy_above_hull_meV_per_atom": 1, "magnetic_order": "none"}, "notes_on_the_results": {"notes": ["The zone's boundary is listed only where a wave doubles the cell. The softest mode there has 61% of its kinetic energy on Bi, 25% on Te and 13% on Se, and moves the atoms mostly perpendicular to c.", "The spectrum has no gap wider than 6 cm⁻¹.", "The displacements are rough, since they rest on long waves that slide layers, chains or molecules past one another."]}, "run_times": {"this_property": ["r²SCAN+rVV10 single point (10 atoms, 200 k-points): 33 s on 4 vCPUs (AMD EPYC).", "r²SCAN+rVV10 single point, 70 runs: from 17 s (10 atoms, 200 k-points) to 99 s (20 atoms, 100 k-points) on 16 vCPUs (AMD EPYC), summing to 63 min.", "r²SCAN DFPT permittivity and Born charges with their ground state (10 atoms, 169 k-points, further k-points of its own for the field's response): 2.0 min on 16 vCPUs (AMD EPYC).", "phonopy, phonon spectrum and thermal properties from given force constants (10 atoms): 2 s on 4 vCPUs (Intel Xeon).", "phonopy, phonon density of states from given force constants (10 atoms): 1 s on 4 vCPUs (Intel Xeon).", "phonopy, phonon dispersion from given force constants (10 atoms): 1 s on 4 vCPUs (Intel Xeon).", "Together these used 17 vCPU-hours."]}}